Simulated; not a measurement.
{"formula": "SrWO4", "space_group": "P4/nbm", "property": "point defect", "of": {"defect": "N on O's site"}, "method": {"name": "r²SCAN supercell at one k-point, searched from several starting structures in PBEsol, relaxed in VASP, given its energies by single points in our DFT code, corrected for its size, and set against HSE06's band edges", "program": "VASP 6.6.1 for the supercells' structures, with our DFT code for their energies, our DFT code for the band edges and the permittivity, and pydefect 0.10.1 for the correction", "known_error": "Twenty-four acceptors' levels were 0.26 eV from measured ones on average, and mostly too deep, and localised holes were up to 0.8 eV too deep; formation energies were 0.5 eV off for Schottky and Frenkel pairs, nearly all in halides, and a like calculation of neutral oxygen vacancies was 0.8 eV off. All those tests but the oxygen vacancies' had VASP's energies for the supercells, and not our DFT code's. The cells weren't relaxed again in our DFT code, which would usually change the energies only slightly. A capture's relaxation and emission peak are more sensitive to that."}, "notes": ["Charges from +3 to −1 were calculated, in a supercell of 48 atoms whose images lie 9.7 Å apart. There, at one mean-value k-point, away from Γ, VASP relaxed 16 defect structures with PBEsol, and then, with r²SCAN, the best at each charge that the defect held. A relaxation stops, often at its first step in the second functional, once it is predicted to gain under 4 meV more in the first or 8 meV in the second, and that gain is counted. One that runs out of steps may have up to 50 meV left. The size correction (after Kumagai and Oba) uses a static permittivity of 8.8 to 9.4 by axis.", "The remaining notes are on the crystal's structure and ground state.", "In a wide-gap oxide of Ti, V, Nb, Ta, Mo or W, the gap in r²SCAN is typically 0 to 15% below the measured edge of absorption, by our tests."], "caution": "Some of these results are doubtful; see the notes after them.", "structure": {"origin_choice": 2, "cell": {"a": 5.864, "c": 5.079}, "sites": [["Sr", "2a", 0.25, 0.25, 0], ["W", "2d", 0.75, 0.25, 0.5], ["O", "8m", 0.0825, 0.9175, 0.2777]], "relaxed_in": "r²SCAN", "starting_structure": "a guess, made by putting other elements into another crystal's structure, and relaxing or resizing it with learned potentials"}, "values": {"host_band_gap_eV": 5.34, "stable_charges": [3, 2, 1, 0, -1], "further_charges_may_be_stable": true, "transition_levels": [{"charges": "+3/+2", "above_valence_band_eV": null, "below_conduction_band_eV": null}, {"charges": "+2/+1", "above_valence_band_eV": 1.31, "below_conduction_band_eV": 4.03}, {"charges": "+1/0", "above_valence_band_eV": null, "below_conduction_band_eV": null}, {"charges": "0/-1", "above_valence_band_eV": 2.69, "below_conduction_band_eV": 2.65, "kind": "hole localised at the defect"}], "formation_energy_with_fermi_level_at_valence_band_top_eV": {"+3": null, "+2": null, "+1": 0.33, "0": 2.32, "-1": 5.01}, "formation_energy_with_fermi_level_in_mid_gap_eV": 2.32, "growth_for_these_energies": {"favours_the_defect": "most", "chemical_potentials_from_elements_at_0_K_eV": {"N": -1.03, "O": -3.44}, "in_equilibrium_with": ["N₂ gas at 1000 K and 1 bar", "elemental W", "solid Sr₇W₄O₁₉ from the Materials Project"]}, "unpaired_electrons": {"+3": null, "+2": null, "+1": 0, "0": 1, "-1": 0}, "capture_of_a_carrier": {"charge_before": 0, "captures": "electron", "zero_phonon_line_eV": 2.65, "relaxation_energy_eV": 1.2, "mean_phonon_energy_meV": 63, "huang_rhys_factor": 18.9, "classical_barrier_to_nonradiative_capture_eV": 0.44, "emission_peak_if_radiative_eV": 1.45, "emission_width_at_300_K_eV": 0.71}}, "ground_state": {"method": "r²SCAN", "program": "our DFT code", "energy_above_hull_meV_per_atom": 46, "magnetic_order": "none"}, "notes_on_the_results": {"notes": ["Aligned by the mean electrostatic potential, HSE06's valence-band top lies 0.72 eV below r²SCAN's, and its conduction-band bottom 0.39 eV above r²SCAN's, whose gap is 4.22 eV with the supercell's settings. These values leave out spin–orbit coupling, which narrows the ground state's gap by 0.03 eV. Unless it is said below, a deep level stays put while those edges move, so its depth changes by that edge's shift.", "The formation energies and levels are from single points in our DFT code with r²SCAN, at the same k-point, on the structures that VASP relaxed: the perfect cell's and the defect's at charges of +3, +2, +1, 0 and −1, and also as the trapped hole distorts it. The elements' energies are our DFT code's too, as the chemical potentials are. The structures, the spins, the orbitals that decide which states count and the relaxation that follows a capture are VASP's. So are r²SCAN's own gap and band edges above, and the energy by which the perfect crystal traps a carrier, which therefore compares only roughly with the energies here.", "The level (+1/0) isn't settled, since if the localised hole comes out too deep, it comes out too near the valence band. The crossing (+1/−1) doesn't depend on that, and lies 2.34 eV above the valence-band top. At the level (0/−1) the hole is localised on and around one O (one with 2 Sr and 1 W neighbours). Its energy is taken from the orbital that it empties, in the distorted cell with that orbital filled, since r²SCAN would spread it out, and moves with the valence-band top from r²SCAN to HSE06.", "At a charge of −1, it has 1 W at 1.81 Å, where O had 1 W at 1.79 Å, and lies 0.4 Å off the site. At a charge of +1, it has 1 O at 1.45 Å and 1 W at 1.89 Å, where O had 1 W at 1.79 Å, and lies 0.7 Å off the site. At a charge of +2, with one unpaired electron and 79% of the atoms' spin on one N and one O, it has 1 O at 1.34 Å, where O had 1 W at 1.79 Å (of which 1 W is now 2.01 Å away), and lies 0.7 Å off the site, and one O atom has moved 0.7 Å towards the defect's site. At a charge of +3, with two unpaired electrons and 86% of the atoms' spin on one N and one O, it has 1 O at 1.26 Å, where O had 1 W at 1.79 Å (of which 1 W is now 2.19 Å away), and lies 0.8 Å off the site, and one O atom has moved 0.7 Å towards the defect's site. At a charge of 0 the defect has the localised hole. 39% of its orbital is on one O, with 35% on one N, 8% on one W and 7% on another O, up to 4.5 Å away. The first O's bond to W, of 1.83 Å, lengthens by 0.07 Å, and its 2 bonds to Sr, of 2.48 Å, lengthen by 0.07 Å. The O moves 0.28 Å out of the plane of those three.", "At a charge of 0 the defect can capture an electron from the conduction-band bottom, which frees 2.65 eV. The atoms then move, by 2.8 amu^½ Å in mass-weighted distance, and give 1.20 eV to phonons, so the emission peaks at 1.45 eV. Of that relaxation, 0.36 eV is the correction for the cell's size, mostly for the ions' polarisation beyond it. The motion and its forces are only those within the cell. By the forces that set off that motion, the phonons' mean energy is 63 meV, and so the Huang–Rhys factor is 19. That makes the band 0.65 eV wide at half its height in the cold, and 0.71 eV at 300 K. The two states' parabolas cross 0.44 eV up, which is the classical barrier to capture without light. Any error in HSE06's gap passes into these energies. Stiff modes rule the phonons' mean energy, so the Huang–Rhys factor is a lower bound. The electron is taken from its band's edge, though by this method it first traps itself in this crystal, by 0.61 eV, which would lower the zero-phonon line by as much. In our tests in GaN, this method's emission peaks were 0.15 to 0.9 eV too low.", "By this method a hole also traps itself in the perfect crystal, by 0.80 eV, so no more than the rest of its depth binds it to the defect.", "These numbers aren't settled, and are only for information. Counted from the valence-band top, the runs put the level (+1/0) at 1.99 eV.", "N₂ and O₂ are taken as no richer than at 1000 K and 1 bar, and all else is at 0 K. With the Fermi level near enough to the valence-band top, or less than 0.33 eV below the conduction-band bottom, its energy may be below zero, and if so it would form until it had pushed the Fermi level back.", "The size correction reaches 1.5 eV, so the energy at a charge of +3 is less sure. By this method, the last hole at a charge of +3 is bound hardly more deeply, if at all, than one that traps itself in the perfect crystal, which gains 0.80 eV with its self-interaction avoided. So it may belong or pass to the host, and that charge may not be stable. No charge more positive than +3 was calculated, though it may reach one, so a level may be missing, and the formation energy too high. Each charge's spin was chosen at a k-point that splits degenerate levels, and in PBEsol unless another came close there, so a higher one may be the true one. Only the nearest neighbours are listed, so longer bonds may be left out. In such a compound of W, HSE06's gap may be too wide as well as too narrow, and the levels' depths err with it. The edges' error also passes into the formation energies of charged states, and of those with a shallow or localised carrier.", "At one or more charges, the potentials at the distant atoms, on which the correction for the supercell's size is aligned, disagree among themselves. So that correction is unusually uncertain there, and the values that it's likeliest to spoil aren't given.", "With two or more holes, this defect may have a lower structure than the search found, since the atoms around it can then bond or move in more ways than were tried. So the values that this is likeliest to change aren't given, and the others are for the structures that were found.", "The remaining notes are on the crystal's structure and ground state.", "The crystal's relaxation began in space group P2/c with 12 atoms in the primitive cell, and ended within 0.03 Å of the higher symmetry of space group P4/nbm.", "The crystal lies 46 meV per atom above another structure of this formula, one from the Materials Project in space group I4_1/a."]}, "run_times": {"this_property": ["Our DFT code, r²SCAN single point (12 atoms, 48 k-points): 6 s on 4 vCPUs (AMD EPYC).", "Our DFT code, HSE06 single point with band energies (12 atoms, 36 k-points, bands at 1 k-point): 20 s on 16 vCPUs (AMD EPYC).", "Our DFT code, r²SCAN single point with band energies (12 atoms, 108 k-points, bands at 4 k-points): 7 s on 4 vCPUs (AMD EPYC).", "Our DFT code, r²SCAN DFPT Γ-point phonons, permittivity and Born charges with their ground state (12 atoms, 48 k-points, further k-points of its own for the field's response): 15 s on 16 vCPUs (AMD EPYC).", "pydefect, finite-size charge corrections, 25 runs: 2 to 3 s each on 4 vCPUs (AMD EPYC), summing to 61 s.", "Our DFT code, r²SCAN single point, 7 runs (48 atoms, 1 k-point): from 13 s (charged cell) to 30 s (spin-polarised) on 4 vCPUs (Intel Xeon), summing to 2.4 min.", "Our DFT code, r²SCAN single point with band energies (12 atoms, 108 k-points, bands at 14 k-points): 9 s on 4 vCPUs (Intel Xeon).", "Its runs, timed or not, include those on the perfect crystal, and any on an element, but not those behind its hull of competing phases."]}}